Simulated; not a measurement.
{"formula": "RbK2CuF8", "space_group": "P2/m", "property": "altermagnetism and spin splitting", "method": {"name": "r²SCAN", "program": "dft", "known_error": "Its classing of a given order agreed with a second analysis for all 137 antiferromagnets in our tests, so it is as sure as the calculated order and structure."}, "notes": ["The remaining notes are on the crystal's structure and ground state.", "r²SCAN can choose the wrong magnetic order, or give one to a crystal that really has none."], "caution": "The crystal's structure or ground state is in some doubt; see the notes after the results.", "values": {"is_altermagnet": false, "largest_spin_moment_within_a_sphere_μB": 0.51}, "structure": {"cell": {"a": 4.782, "b": 5.432, "c": 7.619, "beta": 106.23}, "sites": [["Rb", "1a", 0, 0, 0], ["K", "2n", 0.3873, 0.5, 0.7032], ["Cu", "1c", 0, 0, 0.5], ["F", "2m", 0.3248, 0, 0.718], ["F", "2n", 0.2003, 0.5, 0.9943], ["F", "4o", 0.1597, 0.2337, 0.3956]], "relaxed_in": "r²SCAN", "starting_structure": "a calculated one from the Alexandria database"}, "ground_state": {"method": "r²SCAN", "program": "dft", "energy_above_hull_meV_per_atom": 24, "magnetic_order": "antiferromagnetic"}, "notes_on_the_results": {"notes": ["In the calculated order, spins are opposed in all of the Cu–Cu pairs at 4.78 Å and in all at 5.43 Å. The real crystal's pattern can be another.", "It isn't an altermagnet, since a translation takes one spin's atoms to the other's, which makes the two spins' bands the same at every k-point. None of the orders that were searched is one.", "The remaining notes are on the crystal's structure and ground state.", "The crystal's relaxation began in space group P-1 with 12 atoms in the primitive cell, and ended within 0.03 Å of the higher symmetry of space group P2/m.", "Without a U, the gap in r²SCAN of a compound with moments on an open d shell can be several times too narrow."]}}